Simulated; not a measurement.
{"formula": "Cs2SnI6", "space_group": "Fm-3m", "property": "the electronic and static permittivities, Born charges and optical vibrations at Γ", "method": {"name": "the dielectric response, starting from the crystal as relaxed in HSE06", "program": "our DFT code", "run_in": "HSE06", "as_run": ["Our DFT code calculated the response to a field and the vibrations at Γ by perturbation theory in HSE06, for the relaxed crystal. The force constants come from a coarser k-mesh than usual, and are corrected by the change that r²SCAN shows between the two."], "by_quantity": ["birefringence: HSE06, of the electrons alone, at long wavelengths; in size", "refractive index: HSE06, of the electrons alone, at long wavelengths"], "in_general": "Perturbation theory gives the electronic permittivity and, except in most magnets, the Born charges. Where it can't take the ground state's functional, another stands in. Harmonic vibrations give the ions' part. Against measurements, r²SCAN's electronic permittivity was typically 5% off (HSE06's 2%), at worst 31% high or 66% low, and the top frequency 3%. Across 120 crystals, r²SCAN's static permittivity was typically 4% off below 20, and 21% above. Our DFT code gives the electrons' response and force constants. A repeat uses VASP. Our own scripts take slopes where runs give only forces or Berry phases, impose symmetry and sum rules, find the modes, and apply Gonze and Lee's formulas."}, "notes": ["Our DFT code calculated the response to a field and the vibrations at Γ by perturbation theory in HSE06, for the relaxed crystal. The force constants come from a coarser k-mesh than usual, and are corrected by the change that r²SCAN shows between the two."], "caution": "Some of these results are doubtful; see the notes after them.", "values": {"electronic_permittivity": 3.72, "static_permittivity": 8.7, "refractive_index": 1.929, "birefringence": 0, "lowest_optical_vibration_at_Γ_in_cm⁻¹": 9, "highest_vibration_at_Γ_without_the_longitudinal_shift_in_cm⁻¹": 163, "highest_vibration_at_Γ_with_the_longitudinal_shift_in_cm⁻¹": 178}, "structure": {"cell": {"a": 11.957}, "sites": [["Cs", "8c", 0.25, 0.25, 0.25], ["Sn", "4a", 0, 0, 0], ["I", "24e", 0.2398, 0, 0]], "relaxed_in": "HSE06", "starting_structure": "a measured one from the Crystallography Open Database"}, "notes_on_the_results": {"notes": ["Electronic permittivity ε∞, with the ions held: 3.72. Well below the gap and above the vibrations, the mean gives a refractive index of 1.929.", "Born charges in e, as means over directions: Cs +1.37, Sn +3.60, I −1.06 (principal values −1.77, −0.70 and −0.70).", "Static permittivity, with the ions free and the cell held: 8.72. Of the 5.00 that the ions add to the mean, 4.19 comes from the vibration at 31 cm⁻¹ (kinetic energy 77% Cs and 19% I) and 0.70 from that at 163 cm⁻¹ (71% Sn and 29% I). The polar vibrations' mean frequency, weighted by what each adds and taken over inverse squares, is 34 cm⁻¹.", "Optical vibrations at Γ, without the longitudinal shift, in cm⁻¹: 9 (×3), 29 (×3), 31* (×3), 47 (×3), 70 (×3), 80* (×3), 93 (×2), 125, 163* (×3). Those marked * are infrared-active. The lowest one's kinetic energy is 100% I, and the highest one's 71% Sn and 29% I. With the field that a long polar wave brings, the highest frequency in any direction is 178 cm⁻¹.", "The lowest frequency is too near zero to tell whether the crystal would distort, since for such a vibration a real one under 20 cm⁻¹ can't be told from an imaginary one."], "on_the_method": {"caveats": ["The lowest frequency is too near zero to tell whether the crystal would distort, since for such a vibration a real one under 20 cm⁻¹ can't be told from an imaginary one."]}}, "run_times": {"this_calculation": ["Our DFT code, HSE06 DFPT Γ-point phonons with their ground state (9 atoms, 3×3×3 k-mesh): 97 s on 32 vCPUs (AMD EPYC).", "Our DFT code, r²SCAN DFPT Γ-point phonons with their ground state, 2 runs (9 atoms): 21 s (3×3×3 k-mesh) and 30 s (5×5×5 k-mesh) on 16 vCPUs.", "Our DFT code, HSE06 single point (9 atoms, 3×3×3 k-mesh): 19 s on 16 vCPUs (AMD EPYC).", "Our DFT code, HSE06 DFPT permittivity and Born charges with their ground state (9 atoms, 3×3×3 k-mesh, 6×6×6 k-mesh for the field's response in a reduced basis, 2×2×2 k-mesh for the exact exchange in that response): 4.9 min on 32 vCPUs (AMD EPYC).", "Together these used 3.8 vCPU-hours."]}}